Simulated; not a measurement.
{"formula": "CoRh6Pt2", "space_group": "C2/m", "property": "plasma frequency and Fermi velocity", "method": {"name": "r²SCAN", "program": "The DFT code and BoltzTraP2 26.3.1", "known_error": "In our tests on 28 metals, its plasma frequencies missed the measured ones by 13% in the median and were mostly too high, most of all in the magnets Fe and FeSn, at 1.7 and 2.6 times the measured."}, "notes": ["BoltzTraP2 interpolated the bands from 10432 irreducible k-points. The sums over the Fermi surface are at 300 K, without spin–orbit coupling. The plasma frequency is Drude's, unscreened. All electrons are taken to have one mean free path λ, which isn't calculated. Correlations that make electrons heavier are left out.", "These are the figures of the magnetic order that is given, and can change much with that order.", "The remaining notes are on the crystal's structure and ground state.", "r²SCAN puts the magnetic metals Cr, Fe and Co too low in energy beside many of their compounds, so one that has been made can seem unstable, most of all where that element is among its competing phases.", "r²SCAN can give a metal moments that are too large, or that the real one lacks, and can choose the wrong order."], "caution": "Some of these results are doubtful; see the notes after them.", "structure": {"cell": {"a": 11.401, "b": 3.827, "c": 6.034, "beta": 108.35}, "sites": [["Co", "2a", 0, 0, 0], ["Rh", "4i", 0.1137, 0, 0.6765], ["Rh", "4i", 0.2216, 0, 0.3277], ["Rh", "4i", 0.336, 0, 0.0019], ["Pt", "4i", 0.4442, 0, 0.6701]], "relaxed_in": "r²SCAN", "starting_structure": "a calculated one from the Alexandria database"}, "values": {"plasma_frequency_eV": 5.26, "rms_fermi_velocity_1e5_m_per_s": 3.46, "resistivity_times_mean_free_path_1e-16_ohm_m2": 7.04, "lowest_plasma_frequency_eV": 4.92, "highest_plasma_frequency_eV": 5.6, "resistivity_times_mean_free_path_along_best_axis_1e-16_ohm_m2": 6.43, "resistivity_times_mean_free_path_along_worst_axis_1e-16_ohm_m2": 7.99, "spin_polarisation_of_current_percent": -13}, "ground_state": {"method": "r²SCAN", "program": "dft", "energy_above_hull_meV_per_atom": 28, "magnetic_order": "ferromagnetic", "kind_of_order_is_decided_in_this_method": false}, "notes_on_the_results": {"notes": ["The plasma frequency is 5.60 eV at 4° from a, 5.23 along b and 4.92 at 4° from the normal to the ab plane, with a root mean square of 5.26.", "The resistivity times λ is 6.43 × 10⁻¹⁶ Ω m² at 8° from a, 6.87 along b and 7.99 at 8° from the normal to the ab plane, with a harmonic mean of 7.04.", "The mean plasma frequency is 3.46 eV for the majority spin and 3.96 eV for the minority spin, which add in squares. In these sums the two spins have 0.69 and 0.54 states per eV and atom, with root-mean-square velocities of 3.04 and 3.93 × 10⁵ m/s. With one relaxation time, the current's spin polarisation is 13%, in favour of the minority spin.", "These figures aren't quite converged: between the two densest k-meshes that were used, the lowest, the middle and the highest plasma frequency differ by 0.14, 0.17 and 0.22 eV, and their root mean square by 3%.", "The remaining notes are on the crystal's structure and ground state.", "The magnetic order is undecided, since the lowest states are too close to rank with confidence."]}, "run_times": {"this_property": ["r²SCAN single point with band energies, 42 runs (9 atoms, 864 k-points, spin-polarised): from 26 s (bands at 180 k-points) to 58 s (bands at 320 k-points) on 16 vCPUs (AMD EPYC), summing to 29 min.", "BoltzTraP2, band interpolation and Boltzmann transport, 3 runs (9 atoms): from 7 s (21 bands, 180 irreducible k-points) to 14 s (23 bands, 1,313 irreducible k-points) on 4 vCPUs (AMD EPYC), summing to 29 s.", "BoltzTraP2, band interpolation and Boltzmann transport, 2 runs (9 atoms, 23 bands): 46 s (3,630 irreducible k-points) and 7.3 min (10,432 irreducible k-points) on 32 vCPUs.", "Together these used 12 vCPU-hours."]}}